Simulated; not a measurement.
{"series": "A free film of a compound in the phase antipolar orthorhombic (Pbca) with (100) faces, 4 layers of cations thick, at its crystal's own lattice, bare", "what_changes": "the compound", "about": "These values are gathered from the members' own records, and the series may have further members that aren't given here. A pair of members is compared in the methods that have both. The methods disagree on it if two put it in opposite orders, each by more than any stated margin, and it's otherwise too close to tell if one is within that margin. Signs are counted likewise. A percentage is null where the mean size is within the margin. Agreement between methods doesn't show that they're right.", "quantities": [{"quantity": "the mean surface energy of its two faces, in J/m²", "methods_and_checks": ["Single points, in VASP unless another code is named, on r²SCAN+rVV10 structures that the learned potential PET-MAD searched, at 0 K with static nuclei. One-shot HSE06 is HSE06's energy and levels on r²SCAN+rVV10's orbitals, without self-consistency. r²SCAN+rVV10's bare surface energies, as means over Wulff shapes, against 17 measured on oxides, nearly all by calorimetry on powders: 28% off on average (our mark is 25%), and 7 are too large in size; the changes between them are 79% off (mark 50%), and 37 of 49 go the right way. This missed our marks. The measurements disagree too: monoclinic ZrO2 has 3.45 J/m² by its heat of solution (Radha et al., 2009), and 1.93 by that of adsorbing water (Drazin and Castro, 2015). r²SCAN+rVV10's shifts of the outer atoms, against 18 from diffraction on TiO2, Al2O3, MgO and ZnO: 64% off on average (our mark is 40%), and 12 are too large in size; 16 of 18 have the right sign. This missed our marks. A search with twice the effort, from another seed, found a lower form, by over 0.02 J/m², in 0 of 40 bare films that keep their phase. The largest gain was 0.00 J/m², or 0% of their mean surface energy. The records give the forms so found, but a film with no such start may have missed as much."], "members": [{"member": "HfO2", "note": "A film that we count as having left this phase is 0.35 J/m² lower in r²SCAN+rVV10. Any faces with which it leaves its phase are passed over, so its faces needn't be those that it has at other thicknesses.", "r²SCAN+rVV10": 2.363, "r²SCAN": 2.107, "PBEsol": 1.943, "LDA": 2.163, "one-shot HSE06": 1.953, "HSE06": 1.946}, {"member": "ZrO2", "note": "A film that we count as having left this phase is 0.32 J/m² lower in r²SCAN+rVV10. Any faces with which it leaves its phase are passed over, so its faces needn't be those that it has at other thicknesses.", "r²SCAN+rVV10": 2.108, "r²SCAN": 1.871, "PBEsol": 1.719, "LDA": 1.942, "one-shot HSE06": 1.748, "HSE06": 1.744}, {"member": "Hf0.5Zr0.5O2", "note": "A film that we count as having left this phase is 0.38 J/m² lower in r²SCAN+rVV10. Any faces with which it leaves its phase are passed over, so its faces needn't be those that it has at other thicknesses.", "r²SCAN+rVV10": 2.225, "r²SCAN": 1.979, "PBEsol": 1.823, "LDA": 2.044, "one-shot HSE06": 1.842, "HSE06": 1.836}], "agreement": {"margin": 0.02, "all methods": {"on_each_member's_sign": {"agree": 3, "disagree": 0}, "on_each_pair's_order": {"agree": 3, "disagree": 0}}, "r²SCAN against r²SCAN+rVV10": {"on_each_member's_sign": {"agree": 3, "disagree": 0}, "on_each_pair's_order": {"agree": 3, "disagree": 0}, "mean_difference": -0.246, "mean_absolute_difference_as_percent_of_the_mean_size": 11.0, "mean_absolute_difference_in_changes_between_members_as_percent_of_their_mean_size": 7.5}, "PBEsol against r²SCAN+rVV10": {"on_each_member's_sign": {"agree": 3, "disagree": 0}, "on_each_pair's_order": {"agree": 3, "disagree": 0}, "mean_difference": -0.404, "mean_absolute_difference_as_percent_of_the_mean_size": 18.1, "mean_absolute_difference_in_changes_between_members_as_percent_of_their_mean_size": 12.2}, "LDA against r²SCAN+rVV10": {"on_each_member's_sign": {"agree": 3, "disagree": 0}, "on_each_pair's_order": {"agree": 3, "disagree": 0}, "mean_difference": -0.182, "mean_absolute_difference_as_percent_of_the_mean_size": 8.2, "mean_absolute_difference_in_changes_between_members_as_percent_of_their_mean_size": 13.3}, "one-shot HSE06 against r²SCAN+rVV10": {"on_each_member's_sign": {"agree": 3, "disagree": 0}, "on_each_pair's_order": {"agree": 3, "disagree": 0}, "mean_difference": -0.384, "mean_absolute_difference_as_percent_of_the_mean_size": 17.2, "mean_absolute_difference_in_changes_between_members_as_percent_of_their_mean_size": 19.6}, "HSE06 against r²SCAN+rVV10": {"on_each_member's_sign": {"agree": 3, "disagree": 0}, "on_each_pair's_order": {"agree": 3, "disagree": 0}, "mean_difference": -0.39, "mean_absolute_difference_as_percent_of_the_mean_size": 17.5, "mean_absolute_difference_in_changes_between_members_as_percent_of_their_mean_size": 20.8}}}, {"quantity": "the film's energy over the compound's usual crystal, in meV per cation", "methods_and_checks": ["Single points, in VASP unless another code is named, on r²SCAN+rVV10 structures that the learned potential PET-MAD searched, at 0 K with static nuclei. One-shot HSE06 is HSE06's energy and levels on r²SCAN+rVV10's orbitals, without self-consistency. r²SCAN+rVV10's bare surface energies, as means over Wulff shapes, against 17 measured on oxides, nearly all by calorimetry on powders: 28% off on average (our mark is 25%), and 7 are too large in size; the changes between them are 79% off (mark 50%), and 37 of 49 go the right way. This missed our marks. The measurements disagree too: monoclinic ZrO2 has 3.45 J/m² by its heat of solution (Radha et al., 2009), and 1.93 by that of adsorbing water (Drazin and Castro, 2015). r²SCAN+rVV10's shifts of the outer atoms, against 18 from diffraction on TiO2, Al2O3, MgO and ZnO: 64% off on average (our mark is 40%), and 12 are too large in size; 16 of 18 have the right sign. This missed our marks. A search with twice the effort, from another seed, found a lower form, by over 0.02 J/m², in 0 of 40 bare films that keep their phase. The largest gain was 0.00 J/m², or 0% of their mean surface energy. The records give the forms so found, but a film with no such start may have missed as much."], "members": [{"member": "HfO2", "note": "A film that we count as having left this phase is 0.35 J/m² lower in r²SCAN+rVV10. Any faces with which it leaves its phase are passed over, so its faces needn't be those that it has at other thicknesses.", "r²SCAN+rVV10": 993.4, "r²SCAN": 908.7, "PBEsol": 839.6, "LDA": 916.5, "one-shot HSE06": 858.3, "HSE06": 856.4}, {"member": "ZrO2", "note": "A film that we count as having left this phase is 0.32 J/m² lower in r²SCAN+rVV10. Any faces with which it leaves its phase are passed over, so its faces needn't be those that it has at other thicknesses.", "r²SCAN+rVV10": 901.4, "r²SCAN": 821.2, "PBEsol": 758.8, "LDA": 837.3, "one-shot HSE06": 784.4, "HSE06": 783.5}, {"member": "Hf0.5Zr0.5O2", "note": "A film that we count as having left this phase is 0.38 J/m² lower in r²SCAN+rVV10. Any faces with which it leaves its phase are passed over, so its faces needn't be those that it has at other thicknesses.", "r²SCAN+rVV10": 942.3, "r²SCAN": 859.8, "PBEsol": 795.4, "LDA": 872.9, "one-shot HSE06": 817.0, "HSE06": 815.5}], "agreement": {"margin": 3.0, "all methods": {"on_each_member's_sign": {"agree": 3, "disagree": 0}, "on_each_pair's_order": {"agree": 3, "disagree": 0}}, "r²SCAN against r²SCAN+rVV10": {"on_each_member's_sign": {"agree": 3, "disagree": 0}, "on_each_pair's_order": {"agree": 3, "disagree": 0}, "mean_difference": -82.5, "mean_absolute_difference_as_percent_of_the_mean_size": 8.7, "mean_absolute_difference_in_changes_between_members_as_percent_of_their_mean_size": 4.9}, "PBEsol against r²SCAN+rVV10": {"on_each_member's_sign": {"agree": 3, "disagree": 0}, "on_each_pair's_order": {"agree": 3, "disagree": 0}, "mean_difference": -148.0, "mean_absolute_difference_as_percent_of_the_mean_size": 15.6, "mean_absolute_difference_in_changes_between_members_as_percent_of_their_mean_size": 12.2}, "LDA against r²SCAN+rVV10": {"on_each_member's_sign": {"agree": 3, "disagree": 0}, "on_each_pair's_order": {"agree": 3, "disagree": 0}, "mean_difference": -70.1, "mean_absolute_difference_as_percent_of_the_mean_size": 7.4, "mean_absolute_difference_in_changes_between_members_as_percent_of_their_mean_size": 13.9}, "one-shot HSE06 against r²SCAN+rVV10": {"on_each_member's_sign": {"agree": 3, "disagree": 0}, "on_each_pair's_order": {"agree": 3, "disagree": 0}, "mean_difference": -126.0, "mean_absolute_difference_as_percent_of_the_mean_size": 13.3, "mean_absolute_difference_in_changes_between_members_as_percent_of_their_mean_size": 19.7}, "HSE06 against r²SCAN+rVV10": {"on_each_member's_sign": {"agree": 3, "disagree": 0}, "on_each_pair's_order": {"agree": 3, "disagree": 0}, "mean_difference": -127.0, "mean_absolute_difference_as_percent_of_the_mean_size": 13.5, "mean_absolute_difference_in_changes_between_members_as_percent_of_their_mean_size": 20.8}}}, {"quantity": "the film's gap, in eV", "methods_and_checks": ["Single points, in VASP unless another code is named, on r²SCAN+rVV10 structures that the learned potential PET-MAD searched, at 0 K with static nuclei. One-shot HSE06 is HSE06's energy and levels on r²SCAN+rVV10's orbitals, without self-consistency. The crystals' ionisation energies in HSE06, one-shot or self-consistent, against 9 from photoemission on oxides and GaN: 7% off on average (our mark is 10%), and 3 are too large in size; the changes between them are 71% off (mark 50%), and 24 of 27 go the right way. This missed our marks. A search with twice the effort, from another seed, found a lower form, by over 0.02 J/m², in 0 of 40 bare films that keep their phase. The largest gain was 0.00 J/m², or 0% of their mean surface energy. The records give the forms so found, but a film with no such start may have missed as much. One-shot gaps are wider than self-consistent ones by 10% in TiO2, 32% in CeO2, and within 5% of them in our other compounds that had both."], "members": [{"member": "HfO2", "note": "A film that we count as having left this phase is 0.35 J/m² lower in r²SCAN+rVV10. Any faces with which it leaves its phase are passed over, so its faces needn't be those that it has at other thicknesses.", "r²SCAN+rVV10": 4.31, "one-shot HSE06": 5.49, "HSE06": 5.39}, {"member": "ZrO2", "note": "A film that we count as having left this phase is 0.32 J/m² lower in r²SCAN+rVV10. Any faces with which it leaves its phase are passed over, so its faces needn't be those that it has at other thicknesses.", "r²SCAN+rVV10": 4.12, "one-shot HSE06": 5.27, "HSE06": 5.17}, {"member": "Hf0.5Zr0.5O2", "note": "A film that we count as having left this phase is 0.38 J/m² lower in r²SCAN+rVV10. Any faces with which it leaves its phase are passed over, so its faces needn't be those that it has at other thicknesses.", "r²SCAN+rVV10": 4.18, "one-shot HSE06": 5.35, "HSE06": 5.25}], "agreement": {"margin": 0.05, "all methods": {"on_each_member's_sign": {"agree": 3, "disagree": 0}, "on_each_pair's_order": {"agree": 3, "disagree": 0}}, "one-shot HSE06 against r²SCAN+rVV10": {"on_each_member's_sign": {"agree": 3, "disagree": 0}, "on_each_pair's_order": {"agree": 3, "disagree": 0}, "mean_difference": 1.17, "mean_absolute_difference_as_percent_of_the_mean_size": 27.8, "mean_absolute_difference_in_changes_between_members_as_percent_of_their_mean_size": 15.8}, "HSE06 against r²SCAN+rVV10": {"on_each_member's_sign": {"agree": 3, "disagree": 0}, "on_each_pair's_order": {"agree": 3, "disagree": 0}, "mean_difference": 1.07, "mean_absolute_difference_as_percent_of_the_mean_size": 25.4, "mean_absolute_difference_in_changes_between_members_as_percent_of_their_mean_size": 15.8}}}, {"quantity": "the crystal's ionisation energy through the film's faces, as their mean, in eV", "methods_and_checks": ["Single points, in VASP unless another code is named, on r²SCAN+rVV10 structures that the learned potential PET-MAD searched, at 0 K with static nuclei. One-shot HSE06 is HSE06's energy and levels on r²SCAN+rVV10's orbitals, without self-consistency. The crystals' ionisation energies in HSE06, one-shot or self-consistent, against 9 from photoemission on oxides and GaN: 7% off on average (our mark is 10%), and 3 are too large in size; the changes between them are 71% off (mark 50%), and 24 of 27 go the right way. This missed our marks. A search with twice the effort, from another seed, found a lower form, by over 0.02 J/m², in 0 of 40 bare films that keep their phase. The largest gain was 0.00 J/m², or 0% of their mean surface energy. The records give the forms so found, but a film with no such start may have missed as much. One-shot gaps are wider than self-consistent ones by 10% in TiO2, 32% in CeO2, and within 5% of them in our other compounds that had both."], "members": [{"member": "HfO2", "note": "A film that we count as having left this phase is 0.35 J/m² lower in r²SCAN+rVV10. Any faces with which it leaves its phase are passed over, so its faces needn't be those that it has at other thicknesses.", "r²SCAN+rVV10": 7.98, "one-shot HSE06": 8.74, "HSE06": 8.73}, {"member": "ZrO2", "note": "A film that we count as having left this phase is 0.32 J/m² lower in r²SCAN+rVV10. Any faces with which it leaves its phase are passed over, so its faces needn't be those that it has at other thicknesses.", "r²SCAN+rVV10": 7.75, "one-shot HSE06": 8.5, "HSE06": 8.51}, {"member": "Hf0.5Zr0.5O2", "note": "A film that we count as having left this phase is 0.38 J/m² lower in r²SCAN+rVV10. Any faces with which it leaves its phase are passed over, so its faces needn't be those that it has at other thicknesses.", "r²SCAN+rVV10": 7.83, "one-shot HSE06": 8.59, "HSE06": 8.59}], "agreement": {"margin": 0.05, "all methods": {"on_each_member's_sign": {"agree": 3, "disagree": 0}, "on_each_pair's_order": {"agree": 3, "disagree": 0}}, "one-shot HSE06 against r²SCAN+rVV10": {"on_each_member's_sign": {"agree": 3, "disagree": 0}, "on_each_pair's_order": {"agree": 3, "disagree": 0}, "mean_difference": 0.757, "mean_absolute_difference_as_percent_of_the_mean_size": 9.6, "mean_absolute_difference_in_changes_between_members_as_percent_of_their_mean_size": 4.3}, "HSE06 against r²SCAN+rVV10": {"on_each_member's_sign": {"agree": 3, "disagree": 0}, "on_each_pair's_order": {"agree": 3, "disagree": 0}, "mean_difference": 0.757, "mean_absolute_difference_as_percent_of_the_mean_size": 9.6, "mean_absolute_difference_in_changes_between_members_as_percent_of_their_mean_size": 4.3}}}, {"quantity": "the mean surface stress, in N/m", "methods_and_checks": ["Single points, in VASP unless another code is named, on r²SCAN+rVV10 structures that the learned potential PET-MAD searched, at 0 K with static nuclei. One-shot HSE06 is HSE06's energy and levels on r²SCAN+rVV10's orbitals, without self-consistency. It hasn't been checked against measurements. A search with twice the effort, from another seed, found a lower form, by over 0.02 J/m², in 0 of 40 bare films that keep their phase. The largest gain was 0.00 J/m², or 0% of their mean surface energy. The records give the forms so found, but a film with no such start may have missed as much."], "members": [{"member": "HfO2", "note": "A film that we count as having left this phase is 0.35 J/m² lower in r²SCAN+rVV10. Any faces with which it leaves its phase are passed over, so its faces needn't be those that it has at other thicknesses.", "r²SCAN+rVV10": -0.79}, {"member": "ZrO2", "note": "A film that we count as having left this phase is 0.32 J/m² lower in r²SCAN+rVV10. Any faces with which it leaves its phase are passed over, so its faces needn't be those that it has at other thicknesses.", "r²SCAN+rVV10": -0.93}, {"member": "Hf0.5Zr0.5O2", "note": "A film that we count as having left this phase is 0.38 J/m² lower in r²SCAN+rVV10. Any faces with which it leaves its phase are passed over, so its faces needn't be those that it has at other thicknesses.", "r²SCAN+rVV10": -0.89}]}]}